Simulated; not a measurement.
{"formula": "BaTe", "space_group": "Fm-3m", "property": "surface energy and band edges", "of": {"face": "(1 1 0)", "termination": "BaTe, with BaTe at 2.48 Å beneath it as cut"}, "method": {"name": "r²SCAN+rVV10 on a slab, with HSE06 for the band edges that are marked so", "program": "dft", "known_error": "In our tests on ten faces, ionisation energies were on average 0.4 eV off in HSE06 and 0.8 in r²SCAN, and up to 1.1 and 1.7 too low (MgO), and seven faces' affinities 0.3 and 0.4 eV off on average, and up to 0.9 and 1.2; the surface energy is untested."}, "notes": ["The band edges are the crystal's own, and leave out the face's states in the gap.", "The cut breaks 11.5 Ba–Te (3.51 Å) bonds per nm², for the two new faces together.", "The slab is bare and stoichiometric. A learned potential (PET-OMat) chose its cut and starting positions, from which r²SCAN+rVV10 relaxed it, with its middle held. A reconstruction may have been missed.", "The remaining notes are on the crystal's structure and ground state.", "The gap in r²SCAN+rVV10 is typically 20 to 30% too narrow, by our tests.", "With spin–orbit coupling a gap in r²SCAN+rVV10 is usually too narrow, so it needn't be nearer the real one than the gap without."], "structure": {"cell": {"a": 7.016}, "sites": [["Ba", "4a", 0, 0, 0], ["Te", "4b", 0.5, 0.5, 0.5]], "relaxed_in": "r²SCAN+rVV10", "starting_structure": "a measured one from the Crystallography Open Database", "slab": {"atoms": 18, "thickness_A": 22.3, "surface_cell": {"a": 4.96, "b": 7.02, "gamma": 90.0}}}, "values": {"surface_energy_J_per_m2": 0.67, "ionisation_energy_eV": 4.61, "electron_affinity_eV": 2.7, "ionisation_energy_hse06_eV": 4.82, "electron_affinity_hse06_eV": 2.52, "gap_at_face_eV": 1.42, "filled_surface_states_above_valence_top_eV": 0.49, "tensile_surface_stress_averaged_over_directions_N_per_m": 0.4, "outer_atoms_move_out_from_slab_middle_A": {"Ba": -0.17, "Te": -0.02}}, "measured": ["Measured on BaTe (cubic, Fm-3m): electron affinity 1.43 eV (298 K).", "Measured on BaTe (cubic, Fm-3m): ionisation energy 4.8 eV (298 K, photoelectric threshold)."], "ground_state": {"method": "r²SCAN+rVV10", "program": "dft", "energy_above_hull_meV_per_atom": 0, "magnetic_order": "none"}, "notes_on_the_results": {"notes": ["The values leave out spin–orbit coupling, which takes the crystal's gap from 1.91 to 1.65 eV, and can move both band edges.", "Another cut of this face gives 0.56 J/m²."]}, "run_times": {"this_property": ["The learned potential PET-OMat, first guess at the structure, which DFT may not use (2 atoms): 8 s on 4 vCPUs (Intel Xeon).", "The learned potential PET-OMat, screening and relaxations of candidate slabs, 3 runs (at most 128 atoms): from 23 s (1 face) to 40 s (8 faces) on 16 vCPUs (AMD EPYC), summing to 91 s.", "r²SCAN+rVV10 relaxation in a fixed cell, 2 runs (16 k-points, cell with vacuum): 19 s (8 atoms, 5 steps) and 22 s (12 atoms, 4 steps) on 4 vCPUs (AMD EPYC).", "r²SCAN+rVV10 relaxation in a fixed cell, 8 runs (cell with vacuum): from 10 s (12 atoms, 12 k-points, 4 steps) to 87 s (56 atoms, 6 k-points, 5 steps) on 16 vCPUs (AMD EPYC), summing to 4.3 min.", "r²SCAN+rVV10 single point, 14 runs: from 6 s (2 atoms, 175 k-points) to 35 s (20 atoms, 9 k-points, cell with vacuum) on 4 vCPUs (AMD EPYC), summing to 3.5 min.", "r²SCAN+rVV10 single point, 6 runs (cell with vacuum): from 14 s (24 atoms, 9 k-points) to 47 s (56 atoms, 6 k-points) on 16 vCPUs (AMD EPYC), summing to 2.5 min.", "r²SCAN+rVV10 single point with band energies, 5 runs (cell with vacuum): from 12 s (12 atoms, 25 k-points, bands at 17 k-points) to 2.2 min (56 atoms, 6 k-points, bands at 14 k-points) on 16 vCPUs (AMD EPYC), summing to 4.2 min.", "r²SCAN+rVV10 single point with band energies (2 atoms, 5×5×5 k-mesh, bands at 1 k-point): 5 s on 4 vCPUs (AMD EPYC).", "HSE06 single point with band energies (2 atoms, 5×5×5 k-mesh, bands at 1 k-point): 4 s on 16 vCPUs (AMD EPYC).", "HSE06 single point, 5 runs (cell with vacuum): from 13 s (8 atoms, 9 k-points) to 75 s (40 atoms, 2 k-points) on 16 vCPUs (AMD EPYC), summing to 3.2 min.", "Together these used 4.5 vCPU-hours.", "These runs were for 5 cuts of its faces together."]}}